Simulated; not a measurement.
{"formula": "Ca7Au3", "space_group": "P6_3mc", "property": "plasma frequency and Fermi velocity", "method": {"name": "r²SCAN", "program": "The DFT code and BoltzTraP2 26.3.1", "known_error": "In our tests on 28 metals, its plasma frequencies missed the measured ones by 13% in the median and were mostly too high, most of all in the magnets Fe and FeSn, at 1.7 and 2.6 times the measured."}, "notes": ["BoltzTraP2 interpolated the bands from 231 irreducible k-points. The sums over the Fermi surface are at 300 K, without spin–orbit coupling. The plasma frequency is Drude's, unscreened. All electrons are taken to have one mean free path λ, which isn't calculated. Correlations that make electrons heavier are left out."], "structure": {"cell": {"a": 10.407, "c": 6.651}, "sites": [["Ca", "2b", "1/3", "2/3", 0], ["Ca", "6c", 0.1261, 0.8739, 0.21], ["Ca", "6c", 0.4592, 0.5408, 0.5161], ["Au", "6c", 0.1882, 0.8118, 0.7847]], "relaxed_in": "r²SCAN", "starting_structure": "a calculated one from the Open Quantum Materials Database"}, "values": {"plasma_frequency_eV": 2.6, "rms_fermi_velocity_1e5_m_per_s": 3.57, "resistivity_times_mean_free_path_1e-16_ohm_m2": 27.6, "lowest_plasma_frequency_eV": 2.51, "highest_plasma_frequency_eV": 2.77, "resistivity_times_mean_free_path_along_best_axis_1e-16_ohm_m2": 24.4, "resistivity_times_mean_free_path_along_worst_axis_1e-16_ohm_m2": 29.5}, "ground_state": {"method": "r²SCAN", "program": "dft", "energy_above_hull_meV_per_atom": 2, "magnetic_order": "none"}, "notes_on_the_results": {"notes": ["The plasma frequency is 2.51 eV in the ab plane and 2.77 along c, with a root mean square of 2.60. On their own k-mesh, these sums have 0.63 states per eV and atom at the Fermi level.", "The resistivity times λ is 29.5 × 10⁻¹⁶ Ω m² in the ab plane and 24.4 along c, with a harmonic mean of 27.6."]}, "run_times": {"this_property": ["r²SCAN single point with band energies, 7 runs (20 atoms, 96 k-points): from 31 s (bands at 20 k-points) to 3.6 min (bands at 320 k-points) on 16 vCPUs (Intel Xeon), summing to 13 min.", "BoltzTraP2, band interpolation and Boltzmann transport, 4 runs (20 atoms, 12 bands): from 2 s (20 irreducible k-points) to 3 s (231 irreducible k-points) on 4 vCPUs (Intel Xeon), summing to 9 s.", "Together these used 3.5 vCPU-hours."]}}